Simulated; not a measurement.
{"formula": "Ba4Pd5As5", "space_group": "Cmcm", "property": "relaxed structure and formation energy", "method": {"name": "r²SCAN", "program": "dft", "known_error": "On compounds other than oxides and halides in our tests, it missed measured formation enthalpies by 0.06 eV per atom and volumes by 1.6% on average. Its competing phases and elements may have used any of our builds. Put on one zero, their energies agreed within 0.13 meV per atom in nine of ten, but about one magnetic run in fifty ended in another state."}, "notes": ["A learned potential took the relaxation's first steps, and DFT finished it. No distortion of lower symmetry was looked for, except any that an order of spins or orbitals brings, so the crystal may be unstable against one.", "The hull is built from a list of measured and predicted phases of these elements, in the same method. Most of those were relaxed by a learned potential and then loosely by DFT, which in a few left the potential's cell as it was.", "In our tests the cohesive energies of 22 transition metals missed by 0.4 eV per atom on average, and a compound carries its elements' errors in proportion.", "The states at the Fermi level are averaged over about 0.1 eV.", "A label such as Ba1 counts that element's sites, in the structure's order.", "The formation energy is relative to bcc Ba, fcc Pd (ferromagnetic in r²SCAN, unlike the real metal; the moments lower that metal by about 10 meV per Pd atom) and black As (not its usual form).", "Our list of phases has no other structure of this formula, so none was compared."], "structure": {"cell": {"a": 4.413, "b": 33.234, "c": 9.22}, "sites": [["Ba", "8f", 0, 0.1932, 0.0021], ["Ba", "8f", 0, 0.4219, 0.5009], ["Pd", "4a", 0, 0, 0], ["Pd", "4c", 0, 0.1181, 0.25], ["Pd", "4c", 0, 0.5001, 0.25], ["Pd", "4c", 0, 0.7316, 0.25], ["Pd", "4c", 0, 0.8818, 0.25], ["As", "4c", 0, 0.0414, 0.25], ["As", "4c", 0, 0.2691, 0.25], ["As", "4c", 0, 0.3464, 0.25], ["As", "4c", 0, 0.6547, 0.25], ["As", "4c", 0, 0.9582, 0.25]], "relaxed_in": "r²SCAN", "before_relaxation": {"source": "a guess, made by putting other elements into another crystal's structure, and relaxing or resizing it with learned potentials", "space_group": "Cmcm", "cell": {"a": 4.411, "b": 33.432, "c": 9.141}, "sites": [["Ba", "8f", 0, 0.193, 0.0001], ["Ba", "8f", 0, 0.4215, 0.501], ["Pd", "4a", 0, 0, 0], ["Pd", "4c", 0, 0.1176, 0.25], ["Pd", "4c", 0, 0.4998, 0.25], ["Pd", "4c", 0, 0.7311, 0.25], ["Pd", "4c", 0, 0.8822, 0.25], ["As", "4c", 0, 0.0419, 0.25], ["As", "4c", 0, 0.2683, 0.25], ["As", "4c", 0, 0.346, 0.25], ["As", "4c", 0, 0.655, 0.25], ["As", "4c", 0, 0.958, 0.25]]}}, "values": {"formation_energy_eV_per_atom": -0.998, "energy_above_hull_meV_per_atom": 0, "cohesive_energy_eV_per_atom": 4.07, "band_gap_eV": 0.0, "states_at_fermi_level_per_eV_per_atom": 0.37, "unenhanced_sommerfeld_coefficient_mJ_per_K2_per_mol_of_atoms": 0.86, "density_g_per_cm3": 7.15, "volume_Å3_per_atom": 24.15, "magnetic_order": "none", "dimensions_of_bonding": 3, "is_polar": false, "nearest_neighbours_Å": {"Pd–As": 2.5, "Ba–Pd": 3.38}, "neighbours": {"Ba1": "5 Pd (1 at 3.38, 2 at 3.41 and 2 at 3.42 Å) and 7 As at 3.41 to 3.46 Å", "Ba2": "8 Pd at 3.41 to 3.48 Å and 6 As (3 at 3.41, 2 at 3.42 and 1 at 3.43 Å) [BaAs₆ trigonal prism]", "Pd1": "4 As (2 at 2.68 and 2 at 2.69 Å), 4 Pd at 3.19 Å and 4 Ba at 3.41 Å", "Pd2 and Pd4": "3 As at 2.52 to 2.55 Å and 6 Ba at 3.38 to 3.45 Å [PdAs₃ trigonal plane]", "Pd3": "4 As (2 at 2.60 and 2 at 2.61 Å), 4 Pd at 3.19 Å and 4 Ba (2 at 3.46 and 2 at 3.48 Å)", "Pd5": "3 As (2 at 2.50 and 1 at 2.54 Å) and 6 Ba (2 at 3.41 and 4 at 3.46 Å) [PdAs₃ trigonal plane]", "As1 and As5": "5 Pd at 2.54 to 2.69 Å, 1 As at 2.76 Å and 4 Ba at 3.41 to 3.42 Å", "As2 and As3": "2 Pd at 2.50 to 2.53 Å, 1 As at 2.57 Å and 6 Ba at 3.41 to 3.46 Å", "As4": "3 Pd (2 at 2.52 and 1 at 2.55 Å) and 6 Ba (4 at 3.42 and 2 at 3.43 Å)"}, "lowest_mixture_of_other_formulas": [{"formula": "Ba3Pd4As4", "space_group": "Pmmm", "share_of_atoms": 0.786, "formation_energy_eV_per_atom": -0.976, "structure_is_by_analogy": true}, {"formula": "BaPdAs", "space_group": "P-6m2", "share_of_atoms": 0.214, "formation_energy_eV_per_atom": -1.069, "structure_is_from": "the Materials Project"}], "energy_above_that_mixture_meV_per_atom": -2}, "notes_on_the_results": {"notes": ["Through its 7 As, Ba1 shares faces with 4 Ba, edges with 6 Ba and 5 Pd, and corners with 10 Ba and 6 Pd. Through its 6 As, Ba2 shares faces with 2 Ba, edges with 4 Ba and 8 Pd, and corners with 8 Ba (Ba–As–Ba 136 to 139°) and 9 Pd. Through its 3 to 4 As, each Pd shares edges with 4 to 6 Ba and 0 to 6 Pd, and corners with 4 to 8 Ba and 4 to 8 Pd (Pd–As–Pd 119 to 124°).", "The relaxed crystal is itself among the listed phases, one built by analogy with a form of Ca₄Pd₅P₅.", "No lower state came from starting with parallel or opposed spins."]}, "run_times": {"relaxation_and_ground_state": ["The learned potential PET-MAD, first guess at the structure, which DFT may not use (28 atoms): 17 s on 4 vCPUs (AMD EPYC).", "r²SCAN single point, 14 runs: from 11 s (28 atoms, 60 k-points, spin-polarised, light settings) to 1.8 min (56 atoms, 40 k-points, spin-polarised, light settings) on 16 vCPUs, summing to 9.6 min.", "r²SCAN relaxation (28 atoms, 80 k-points, 4 steps): 27 s on 16 vCPUs (Intel Xeon).", "r²SCAN single point with band energies (28 atoms, 80 k-points, bands at 102 k-points): 72 s on 16 vCPUs (Intel Xeon).", "Together these used 3.0 vCPU-hours."]}}